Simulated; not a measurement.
{"formula": "SnGe3S4", "space_group": "Pm", "property": "phonon spectrum", "method": {"name": "harmonic phonons by finite displacements in r²SCAN+rVV10", "program": "The DFT code for the forces and phonopy 4.13 for the interpolation, with our own scripts for the force constants and sums", "known_error": "In our tests of r²SCAN on insulators without moments, the highest optical frequency at Γ, without any longitudinal shift, was typically 1.3% from the measured one (91 crystals) and the entropy at 298 K 1.2% (62), with nine in ten within about 6 and 4%, but one soft polar mode was 30% too low."}, "notes": ["The force constants are from frozen waves at 8 distinct wavevectors, on a superlattice that is at least 7 Å across.", "The LO–TO splitting is from Born charges and ε∞ found by perturbation theory with r²SCAN.", "The optical frequencies at Γ are without the shift of the longitudinal modes.", "The sums over the modes are given whether or not the crystal survives to each temperature, and leave out anharmonicity and thermal expansion.", "An instability between the calculated wavevectors could be missed, as could a weak one to a uniform strain.", "The Debye temperature is that of a Debye spectrum with the same mean frequency, and can lie far from the usual one, which rests on the sound waves.", "The dispersion's lines are in the reciprocal axes of the conventional cell, and run from Γ up to the wave that doubles the primitive cell. A point with * is interpolated, which is least sure for the lowest branches, and can make a real mode imaginary. At ζ = 0 the longitudinal modes have their shift for that direction. On a superlattice under 10 Å across, a low mode with * can be off by half or more, as one was in our test of HfVGe. Here the interpolation may well make the lowest modes too soft.", "A negative frequency is an imaginary one.", "Wavevectors q are in the reciprocal axes of the conventional cell.", "The values leave out spin–orbit coupling.", "The remaining notes are on the crystal's structure and ground state.", "The gap in r²SCAN+rVV10 is typically 20 to 30% too narrow, by our tests."], "caution": "Some of these results are doubtful; see the notes after them.", "values": {"has_imaginary_modes": false, "highest_frequency_cm-1": 334, "optical_frequencies_at_gamma_cm-1": [45, 51, 63, 79, 94, 98, 102, 115, 126, 201, 213, 213, 227, 230, 238, 244, 254, 277, 281, 286, 328], "highest_longitudinal_frequency_at_gamma_cm-1": 334, "frequencies_at_zone_boundary_cm-1": {"q = (0, 0, 1/2)": [30, 33, 33, 37, 43, 49, 80, 94, 102, 103, 117, 125, 203, 211, 221, 232, 233, 236, 255, 273, 275, 283, 316, 334], "q = (1/2, 0, 0)": [50, 55, 64, 65, 66, 76, 77, 81, 107, 116, 126, 127, 215, 225, 230, 234, 238, 238, 241, 261, 289, 298, 320, 325], "q = (1/2, 0, 1/2)": [53, 54, 62, 64, 65, 76, 78, 80, 109, 117, 125, 128, 221, 226, 229, 233, 234, 238, 244, 261, 289, 300, 318, 325], "q = (1/2, 1/2, 0)": [62, 76, 76, 79, 81, 84, 99, 100, 122, 127, 144, 144, 197, 212, 216, 218, 224, 240, 252, 252, 262, 267, 271, 285], "q = (1/2, 1/2, 1/2)": [63, 73, 74, 79, 81, 86, 99, 100, 122, 129, 143, 144, 197, 215, 216, 218, 238, 244, 246, 260, 265, 269, 269, 275], "q = (0, 1/2, 0)": [63, 74, 74, 84, 84, 117, 121, 124, 126, 136, 141, 144, 221, 227, 228, 245, 246, 247, 253, 254, 286, 289, 292, 292], "q = (0, 1/2, 1/2)": [64, 75, 77, 82, 84, 117, 120, 121, 130, 138, 141, 142, 223, 229, 230, 244, 245, 247, 252, 254, 287, 291, 292, 292]}, "dispersion_cm-1": {"(ζ, 0, 0)": {"ζ = 0": [0, 0, 0, 45, 51, 63, 79, 94, 99, 105, 120, 127, 201, 213, 216, 227, 230, 238, 245, 267, 279, 286, 320, 330], "ζ = 1/8*": [22, 26, 27, 49, 53, 59, 79, 93, 102, 107, 117, 127, 204, 215, 216, 229, 231, 238, 244, 271, 277, 288, 320, 330], "ζ = 1/4*": [39, 47, 48, 54, 57, 60, 78, 90, 102, 114, 117, 128, 212, 214, 220, 233, 234, 239, 242, 267, 283, 292, 319, 329], "ζ = 3/8*": [49, 52, 61, 61, 63, 69, 78, 86, 105, 116, 122, 128, 215, 221, 226, 234, 238, 239, 240, 263, 287, 296, 320, 326], "ζ = 1/2": [50, 55, 64, 65, 66, 76, 77, 81, 107, 116, 126, 127, 215, 225, 230, 234, 238, 238, 241, 261, 289, 298, 320, 325]}, "(0, ζ, 0)": {"ζ = 0": [0, 0, 0, 45, 51, 63, 79, 94, 98, 103, 115, 126, 210, 213, 227, 230, 238, 244, 254, 277, 281, 286, 289, 328], "ζ = 1/8*": [-20, 27, 44, 57, 61, 70, 93, 96, 100, 109, 111, 125, 212, 221, 230, 234, 240, 248, 256, 272, 278, 283, 291, 321], "ζ = 1/4*": [-11, 51, 62, 68, 83, 98, 100, 103, 112, 119, 121, 139, 215, 223, 234, 241, 244, 253, 259, 269, 272, 280, 293, 306], "ζ = 3/8*": [48, 65, 74, 78, 86, 109, 116, 118, 121, 126, 135, 152, 219, 225, 232, 243, 246, 249, 254, 258, 282, 286, 293, 295], "ζ = 1/2": [63, 74, 74, 84, 84, 117, 121, 124, 126, 136, 141, 144, 221, 227, 228, 245, 246, 247, 253, 254, 286, 289, 292, 292]}, "(0, 0, ζ)": {"ζ = 0": [0, 0, 0, 45, 51, 63, 79, 94, 99, 103, 116, 127, 201, 213, 219, 230, 234, 238, 254, 270, 277, 283, 315, 334], "ζ = 1/8*": [9, 9, 13, 44, 50, 62, 79, 94, 100, 103, 116, 127, 202, 212, 219, 230, 233, 238, 254, 270, 277, 283, 315, 334], "ζ = 1/4*": [17, 18, 25, 42, 46, 59, 79, 94, 100, 103, 116, 126, 202, 212, 220, 231, 233, 237, 254, 271, 276, 283, 315, 334], "ζ = 3/8*": [25, 27, 36, 38, 42, 54, 79, 94, 102, 103, 117, 125, 202, 211, 221, 232, 232, 237, 255, 272, 276, 283, 316, 334], "ζ = 1/2": [30, 33, 33, 37, 43, 49, 80, 94, 102, 103, 117, 125, 203, 211, 221, 232, 233, 236, 255, 273, 275, 283, 316, 334]}}, "density_of_states": {"bin_width_cm-1": 20, "percent_of_modes": [0, 2, 8, 9, 9, 12, 8, 3, 0, 0, 6, 14, 11, 8, 8, 3, 1]}, "mean_frequency_cm-1": 172, "mean_frequency_by_element_cm-1": {"Sn": 97, "Ge": 132, "S": 221}, "debye_temperature_of_the_mean_frequency_K": 330, "widest_gap_cm-1": 45, "branch_groups": [{"branches": 12, "range_cm-1": [0, 152], "kinetic_energy_percent": {"Ge": 57, "Sn": 22, "S": 21}}, {"branches": 12, "range_cm-1": [197, 334], "kinetic_energy_percent": {"S": 79, "Ge": 18}}], "zero_point_energy_meV_per_atom": 32.0, "vibrational_free_energy_meV_per_atom": {"50 K": 31, "100 K": 27, "200 K": 6, "298 K": -25, "600 K": -163, "1000 K": -405}, "vibrational_entropy_J_per_K_mol_atoms": {"50 K": 4.9, "100 K": 12.8, "200 K": 25.8, "298 K": 34.8, "600 K": 51.5, "1000 K": 64.1}, "isochoric_heat_capacity_J_per_K_mol_atoms": {"50 K": 7.9, "100 K": 15.3, "200 K": 21.5, "298 K": 23.3, "600 K": 24.5, "1000 K": 24.8}, "isochoric_specific_heat_at_298_K_J_per_g_K": 0.4, "mean_on_site_force_constant_N_per_m": {"Sn": 91, "Ge": 98, "S": 102}, "rms_displacement_along_one_axis_at_298_K_Å": null, "rms_displacement_along_one_axis_at_0_K_Å": null, "rms_displacement_by_axis_at_298_K_Å": null}, "structure": {"cell": {"a": 4.435, "b": 3.693, "c": 10.702, "beta": 90.09}, "sites": [["Sn", "1a", 0, 0, 0], ["Ge", "1a", 0.2444, 0, 0.5053], ["Ge", "1b", 0.5161, 0.5, 0.2643], ["Ge", "1b", 0.7485, 0.5, 0.7528], ["S", "1a", 0.3933, 0, 0.7275], ["S", "1a", 0.8722, 0, 0.2419], ["S", "1b", 0.4016, 0.5, 0.0423], ["S", "1b", 0.8897, 0.5, 0.5353]], "relaxed_in": "r²SCAN+rVV10", "starting_structure": "a calculated one from the Open Quantum Materials Database"}, "ground_state": {"method": "r²SCAN+rVV10", "program": "dft", "energy_above_hull_meV_per_atom": 27, "magnetic_order": "none"}, "notes_on_the_results": {"notes": ["No mode is imaginary at the wavevectors that were calculated. Between them the interpolation dips to 23i cm⁻¹ in a few modes, which is probably its own error. Calculated directly at q = (0, 1/5, 0), where it gave 22i, the lowest mode is 41 cm⁻¹.", "The zone's boundary is listed only where a wave doubles the cell. The softest mode there has 51% of its kinetic energy on Sn, 26% on Ge and 23% on S, and moves the atoms mostly along a.", "The displacements are unsettled and may be far off, and the sums at 50 to 200 K are less sure than the rest, since they rest on the longest waves, which the interpolation makes too soft."]}, "run_times": {"this_property": ["r²SCAN+rVV10 single point, 34 runs (8 atoms): from 23 s to 28 s (both of those: 144 k-points) on 4 vCPUs (AMD EPYC), summing to 15 min.", "r²SCAN+rVV10 single point, 108 runs: from 9 s (16 atoms, 72 k-points) to 48 s (40 atoms, 40 k-points) on 16 vCPUs (AMD EPYC), summing to 27 min.", "r²SCAN DFPT permittivity and Born charges with their ground state (8 atoms, 120 k-points, 490-point k-mesh for the density and further k-points of its own for the field's response): 66 s on 16 vCPUs (AMD EPYC).", "phonopy, phonon spectrum and thermal properties from given force constants (8 atoms): 3 s on 4 vCPUs (AMD EPYC).", "phonopy, phonon density of states from given force constants (8 atoms): 2 s on 4 vCPUs (AMD EPYC).", "phonopy, phonon dispersion from given force constants (8 atoms): 2 s on 4 vCPUs (AMD EPYC).", "Together these used 8.4 vCPU-hours."]}}